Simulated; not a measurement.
{"formula": "Cu3Rh3Se8", "space_group": "R-3m", "property": "electric field gradients and quadrupole couplings", "method": {"name": "r²SCAN", "program": "dft", "known_error": "In our tests on 74 crystals, 83 quadrupole couplings of various elements lay typically 10% from the measured ones, and within 25% four times in five, though small ones can be far off."}, "notes": ["The gradients are for atoms at rest. Vzz is the tensor's principal value of largest size. A coupling is the size of eQVzz/h, for the isotope's tabulated quadrupole moment Q (Stone, IAEA, INDC(NDS)-0833, 2021). A site's number counts its element's sites in the structure's order."], "caution": "Some of these results are doubtful; see the notes after them.", "structure": {"cell": {"a": 7.283, "c": 17.838}, "sites": [["Cu", "3a", 0, 0, 0], ["Cu", "6c", 0, 0, 0.3766], ["Rh", "9d", 0.5, 0, 0.5], ["Se", "6c", 0, 0, 0.241], ["Se", "18h", 0.155, 0.845, 0.0868]], "relaxed_in": "r²SCAN", "starting_structure": "a calculated one from the Alexandria database"}, "values": {"sites": {"Cu1": {"Vzz_1e21_V_per_m2": -0.85, "asymmetry": 0.0, "Vzz_axis": "along c", "isotope": "63Cu", "quadrupole_coupling_size_MHz": 4.53, "highest_NQR_line_MHz": 2.27}, "Cu2": {"Vzz_1e21_V_per_m2": -0.49, "asymmetry": 0.0, "Vzz_axis": "along c (towards a neighbouring Se)", "isotope": "63Cu", "quadrupole_coupling_size_MHz": 2.62, "highest_NQR_line_MHz": 1.31}, "Rh": {"Vzz_1e21_V_per_m2": -3.25, "asymmetry": 0.06}, "Se1": {"Vzz_1e21_V_per_m2": 0.61, "asymmetry": 0.0}, "Se2": {"Vzz_1e21_V_per_m2": 5.48, "asymmetry": 0.34}}}, "ground_state": {"method": "r²SCAN", "program": "dft", "energy_above_hull_meV_per_atom": 29, "magnetic_order": "none"}, "notes_on_the_results": {"notes": ["By Löwdin's projections, Cu1's d orbitals hold 9.54 electrons, and dxy + dx²−y² − (dxz + dyz)/2 − dz² is −0.01, with z along the axis of Vzz; Cu2's d orbitals hold 9.69 electrons, and dxy + dx²−y² − (dxz + dyz)/2 − dz² is 0.00, with z along the axis of Vzz. These counts move charge from anions to cations, so they compare only between sites with like neighbours, and to about 0.03 electron. A positive imbalance makes Vzz more positive, but uneven p orbitals, which aren't counted, often outweigh it.", "At Rh, Se1 and Se2, a coarser mesh of k-points may change the gradient by up to a quarter, or by 0.04 × 10²¹ V/m² where it is small."]}, "run_times": {"this_property": ["r²SCAN single point with electric field gradients (14 atoms, 9×9×9 k-mesh): 39 s on 16 vCPUs (Intel Xeon).", "r²SCAN single point with electric field gradients (14 atoms, 7×7×7 k-mesh): 41 s on 4 vCPUs (Intel Xeon).", "r²SCAN single point (14 atoms, 7×7×7 k-mesh): 83 s on 4 vCPUs (Intel Xeon).", "Together these used 19 vCPU-minutes."]}}